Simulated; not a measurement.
{"formula": "NdNi2In", "space_group": "Pmma", "property": "surface energy and work function", "of": {"face": "(0 0 1)", "termination": "In, with Nd at 0.46 Å beneath it as cut"}, "method": {"name": "r²SCAN on a slab", "program": "our DFT code", "known_error": "In our r²SCAN tests, work functions were 0.2 eV too low on average and up to 0.7 (37 faces of 16 crystals), and five elements' mean surface energies within 21% of measurement; compounds' are untested."}, "notes": ["The surface stress is rough: in our test on one face of a metal, it went from 0.8 to 1.9 N/m with the mesh and the thickness.", "The cut breaks 19.1 Nd–In (3.41 Å) bonds per nm², for the two new faces together.", "The slab is bare and stoichiometric. A learned potential (PET-OMat) chose its cut and starting positions, from which r²SCAN relaxed it. A reconstruction may have been missed, and no other thickness was tried.", "The remaining notes are on the crystal's structure and ground state.", "Nd is calculated as trivalent, with its 4f electrons held in the core, so their moment and levels are left out. Its PAW file is pslibrary's, regenerated with an added f projector that was set by agreement with VASP."], "structure": {"cell": {"a": 5.172, "b": 4.051, "c": 7.104}, "sites": [["Nd", "2e", 0.25, 0, 0.2748], ["Ni", "2b", 0, 0.5, 0], ["Ni", "2e", 0.25, 0, 0.895], ["In", "2f", 0.25, 0.5, 0.6603]], "relaxed_in": "r²SCAN", "starting_structure": "a calculated one from the Materials Project", "slab": {"atoms": 16, "thickness_A": 14.2, "surface_cell": {"a": 4.05, "b": 5.17, "gamma": 90.0}}}, "values": {"surface_energy_J_per_m2": 0.75, "work_function_eV": 3.76, "tensile_surface_stress_averaged_over_directions_N_per_m": 0.6, "outer_atoms_move_out_from_slab_middle_A": {"In": -0.06}}, "ground_state": {"method": "r²SCAN", "program": "our DFT code", "energy_above_hull_meV_per_atom": 0, "magnetic_order_without_4f_moments": "none"}, "run_times": {"this_property": ["The learned potential PET-OMat, first guess at the structure, which DFT may not use (8 atoms): 8 s on 4 vCPUs (AMD EPYC).", "The learned potential PET-OMat, screening and relaxations of candidate slabs, 3 runs (at most 112 atoms): from 36 s (1 face) to 2.3 min (12 faces) on 16 vCPUs, summing to 3.6 min.", "Our DFT code, r²SCAN relaxation in a fixed cell (16 atoms, 63 k-points, cell with vacuum, 4 steps): 13 s on 16 vCPUs (AMD EPYC).", "Our DFT code, r²SCAN single point, 2 runs: 23 s (16 atoms, 154 k-points, cell with vacuum) and 36 s (8 atoms, 1,540 k-points) on 16 vCPUs (AMD EPYC).", "Our DFT code, r²SCAN relaxation in a fixed cell, 3 runs (cell with vacuum): from 1.7 min (48 atoms, 30 k-points, 4 steps) to 1.8 min (24 atoms, 45 k-points, 5 steps) on 16 vCPUs (Intel Xeon), summing to 5.3 min.", "Our DFT code, r²SCAN single point, 6 runs: from 23 s (8 atoms, 1,456 k-points) to 3.2 min (48 atoms, 56 k-points, cell with vacuum) on 16 vCPUs (Intel Xeon), summing to 8.5 min.", "Together these used 5.0 vCPU-hours.", "These runs were for 4 cuts of its faces together."]}}